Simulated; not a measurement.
{"formula": "LaC6N9", "space_group": "Cmcm", "property": "lattice thermal conductivity", "of": {"temperature_K": 300}, "method": {"name": "the phonons' Boltzmann equation with three-phonon, four-phonon and isotope scattering, and wave-like tunnelling between branches, on forces from r²SCAN", "program": "The DFT code, phono3py 4.13 and FourPhonon 1.3, with our own scripts for the force constants", "known_error": "In our tests near 300 K, some in PBEsol, crystals that were too anharmonic for this method or had imaginary modes came out at 0.3 to 4 times the measured value."}, "notes": ["The crystal is taken as perfectly ordered, and any mixing of its elements on one kind of site, as in a solid solution, would usually lower the conductivity, and greatly if their masses differ widely.", "An element's sites are numbered in the order in which the structure lists them.", "Wavevectors q are in the reciprocal axes of the conventional cell.", "The remaining notes are on the crystal's structure and ground state.", "The gap in r²SCAN is typically 20 to 30% too narrow, by our tests."], "caution": "Some of these results are doubtful; see the notes after them.", "structure": {"cell": {"a": 7.965, "b": 11.714, "c": 10.372}, "sites": [["La", "4c", 0, 0.2131, 0.25], ["C", "8g", 0.1408, 0.9137, 0.25], ["C", "16h", 0.1418, 0.3556, 0.5497], ["N", "4c", 0, 0.9696, 0.25], ["N", "8f", 0, 0.3412, 0.0098], ["N", "8g", 0.2284, 0.3692, 0.25], ["N", "16h", 0.225, 0.1349, 0.0949]], "relaxed_in": "r²SCAN", "starting_structure": "a calculated one from the Materials Project"}, "values": {"conductivity_W_per_m_K": null}, "ground_state": {"method": "r²SCAN", "program": "dft", "energy_above_hull_meV_per_atom": 279, "magnetic_order": "none"}, "notes_on_the_results": {"notes": ["The conductivity isn't settled, since the calculation gives its phonons a mean width of 19.5% of their frequencies, counting none as over 100%, which is too wide for the method, whose limit is 8%. That width may be the method's error, since the crystal has stiff bonds, with phonons up to 2337 cm⁻¹, and where such bonds swing, as in a molecular ion, this method can overstate four-phonon scattering. Without four-phonon scattering, whose calculated rates are unsure once they are so high, the mean width would be 3.0%. The fitted force constants give no imaginary phonon.", "The solution itself came to 0.71 W/(m K), as a mean over directions. That and the figures below may be far off, and count as no values. In our tests, crystals that were too anharmonic mostly came out at 0.4 to 0.9 times their measured conductivities, but CuI at 4 times. The force constants were fitted to the forces in 46 randomly displaced supercells, with Born charges found by perturbation theory with r²SCAN.", "By direction, the solution came to 1.27 W/(m K) along a, 0.41 along b and 0.46 along c.", "The heat capacity is 1.73 MJ/(m³ K). In displacements as large as classical thermal motion's, the cubic forces are 16% of the harmonic ones. The strongest bonds set that figure, which says little of a loosely held atom. Over all the modes, most of which carry little heat, the phonons' widths are on average 19.5% of their frequencies, and would be 3.0% without four-phonon scattering. Four-phonon collisions make 64% of the scattering of those that carry the heat.", "Half of the heat is carried by phonons below 36 cm⁻¹, and nine tenths below 129, in a spectrum that reaches 2337 and whose widest gap runs from 1396 to 2219. Half is carried by free paths of over 4.7 nm, in modes that hold 0.72% of the heat capacity. Half is carried by phonons that are faster than 2.2 km/s, and half by those that live longer than 2.1 ps. These medians follow whichever modes still carry the heat, so more scattering can raise them. Those figures are of the mean over directions. In the worst one, half of the heat is carried by modes that hold 0.11% of the heat capacity, and the carriers' velocities have a median component that way of 1.8 km/s, and their lifetimes a median of 3.9 ps. In the best, those are 0.72%, 2.1 km/s and 0.78 ps.", "By frequency, in steps of 20 cm⁻¹ from zero, the shares of the heat are 9, 49, 14, 9, 3, 5, 3, 2 and 1%, with 5% above 180. By branch, counted from the lowest at each wavevector, the first 6 carry 32, 24, 12, 4, 7 and 1%, and the other 90 together 20%.", "These are the 8 modes with the largest shares of the heat on this mesh of 150 wavevectors, each with its number of equivalent wavevectors, its frequency, speed and lifetime, and their joint share: branch 3 at q = (0, 1/3, 0), ×2, 36 cm⁻¹, 3.5 km/s, 5.1 ps, 5.7%; branch 1 at q = (0, 1/3, 1/5), ×4, 25 cm⁻¹, 2.5 km/s, 5.8 ps, 5.2%; branch 2 at q = (0, 0, 1/5), ×2, 18 cm⁻¹, 2.7 km/s, 13 ps, 5.0%; branch 2 at q = (0, 1/3, 0), ×2, 22 cm⁻¹, 2.2 km/s, 8.3 ps, 3.6%; branch 1 at q = (1/5, 0, 0), ×2, 21 cm⁻¹, 2.6 km/s, 6.7 ps, 3.6%; branch 1 at q = (0, 1/3, 0), ×2, 15 cm⁻¹, 1.6 km/s, 12 ps, 2.8%; branch 2 at q = (0, 1/3, 1/5), ×4, 28 cm⁻¹, 2.3 km/s, 3.9 ps, 2.8%; branch 2 at q = (1/5, 0, 1/5), ×4, 27 cm⁻¹, 2.5 km/s, 3.4 ps, 2.8%. The modes nearest Γ also stand for the longer waves that the mesh misses, so their shares, and those of the lowest frequencies, depend on the mesh. The four-phonon rates are sampled at random, so the lifetime and share of a mode that is scattered mostly that way can be far off.", "It would be 106% higher without four-phonon scattering, the same with one isotope of each element, and the same by relaxation times, which treat every collision as resisting the flow. Tunnelling between modes gives 61% of it, or 0.44 W/(m K), which is left out of the shares of the heat above. Our own correction for the longest sound waves, which phono3py's mesh samples poorly, gives 8% of the conductivity. In grains of 100 nm, whose walls scatter every phonon, it is 0.69 W/(m K), or 97% as much. That includes 0.44 W/(m K) of tunnelling, which was calculated again with the walls' scattering added to the modes' widths. Of the heat in those grains, tunnelling aside, half is carried below 37 cm⁻¹ and nine tenths below 131, and the lowest three branches carry 65%. With tunnelling, the conductivity within such a grain is 1.25 W/(m K) along a, 0.38 along b and 0.43 along c. Tunnelling isn't calculated again for the mean values without four-phonon scattering and with one isotope of each element, but is held at 0.44 W/(m K).", "By the fitted force constants, the lowest optical mode at Γ is 49 cm⁻¹, moving the atoms mostly along b, with 64% of its kinetic energy on La, 26% on N (11% on N3) and 10% on C; and the lowest mode of the waves that double the cell, at q = (0, 0, 1/2), is 29 cm⁻¹, moving the atoms mostly along b, with 44% of its kinetic energy on La, 36% on N (16% on N4) and 19% on C (12% on C2). Under 40 cm⁻¹ the fit can be off by tens of cm⁻¹, and can hide a weak instability. A mode can be low because its atoms are heavy, so these shares needn't show which atom is held most loosely.", "At 300 K its phonons are strongly damped. Heat then also shifts their frequencies, which is left out, and can change the value by a third or more. The widths and the four-phonon share may be too high, and the conductivity too low, since the crystal has stiff bonds, with phonons up to 2337 cm⁻¹, and where such bonds swing, as in a molecular ion, this method can overstate four-phonon scattering.", "A separate calculation of its harmonic spectrum, by frozen waves, found no imaginary mode at its own wavevectors."]}, "run_times": {"this_property": ["Drawing of randomly displaced supercells: 2 s on 4 vCPUs (AMD EPYC).", "r²SCAN single point, 48 runs: from 9 s (96 atoms, 2 k-points) to 31 s (160 atoms, 4 k-points) on 16 vCPUs (AMD EPYC), summing to 12 min.", "r²SCAN single point, 2 runs (96 atoms, 1 k-point): 14 to 15 s each on 4 vCPUs (AMD EPYC).", "r²SCAN DFPT permittivity and Born charges with their ground state (32 atoms, 24 k-points, further k-points of its own for the field's response): 17 s on 16 vCPUs (AMD EPYC).", "phono3py and FourPhonon, phonon Boltzmann transport with three-phonon scattering and randomly sampled four-phonon processes, after a fit of force constants to given forces (32 atoms, 150 three-phonon q-points): 13 min on 16 vCPUs (AMD EPYC).", "Together these used 6.9 vCPU-hours."]}}